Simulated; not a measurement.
{"formula": "TiOBr", "space_group": "Pmmn", "property": "relaxed structure and ground state", "method": {"name": "optB86b-vdW", "program": "VASP 6.6.1", "in_general": "The crystal is relaxed with density functional theory in VASP, a plane-wave PAW code, using optB86b-vdW, a nonlocal van der Waals functional, with spin. DFT starts from a learned potential's guess (PET-MAD or PET-OMat) where that lies near the starting structure, and from the starting structure too where the guess goes far. A few collinear magnetic orders are tried wherever a moment survives, and the relaxation keeps the starting symmetry unless such an order lowers it. All this is at 0 K, for perfectly ordered crystals, without zero-point energy, spin–orbit coupling or a Hubbard U. VASP gives the energies, forces and stresses, and our own optimiser moves the atoms and the cell, with the stress corrected for the finite cutoff."}, "structure": {"origin_choice": 2, "cell": {"a": 3.36, "b": 4.02, "c": 7.947}, "sites": [["Ti", "2a", 0.25, 0.25, 0.0784], ["O", "2b", 0.25, 0.75, 0.0704], ["Br", "2b", 0.25, 0.75, 0.6751]], "relaxed_in": "optB86b-vdW", "starting_structure": "a measured one from the Crystallography Open Database", "before_relaxation": {"space_group": "Pmmn", "origin_choice": 2, "cell": {"a": 3.487, "b": 3.787, "c": 8.529}, "sites": [["Ti", "2a", 0.25, 0.25, 0.1108], ["O", "2b", 0.25, 0.75, 0.055], ["Br", "2b", 0.25, 0.75, 0.672]]}}, "values": {"volume_Å3_per_atom": 17.89, "density_g_per_cm3": 4.45, "formation_energy_eV_per_atom": -2.255, "band_gap_eV": 0.0, "magnetic_order": "none"}, "measured": ["Measured at an unlisted temperature: a = 3.487 Å, b = 3.787 Å and c = 8.529 Å (Zeitschrift für anorganische und allgemeine Chemie 387, 137, 1972; COD 1523160). The relaxed volume is 4.7% smaller. In the measured cell, the relaxed fractional coordinates put every atom within 0.28 Å of its measured place."], "notes_on_the_results": {"notes": ["Relaxed TiOBr: space group Pmmn, 6 atoms in the primitive cell, 17.89 Å³ per atom, 4.45 g/cm³", "Neighbours: Ti has 4 O (2 at 2.01 and 2 at 2.05 Å) and 2 Br at 2.58 Å [TiO₄Br₂ octahedron, angles 81 to 110°]. O has 4 Ti (2 at 2.01 and 2 at 2.05 Å). Br has 2 Ti at 2.58 Å (81° apart). The shortest Ti–Ti distance is 2.90 Å.", "The strongest bonds, judged by their lengths, form layers, and the shortest contact between those is Br–Br at 3.82 Å.", "DFT ends in this structure both from the starting structure and from a learned potential's guess.", "Formation energy: −2.255 eV per atom, from ω-Ti (space group P6/mmm; optB86b-vdW puts this form 11 meV per atom lower than hcp Ti), O₂ molecules and solid Br₂ (space group Cmce).", "Magnetism: no moments. No lower state came from starting with parallel or opposed spins. The first, coarse run had moments, which died in the relaxation.", "Band gap (optB86b-vdW): none, so it is a metal. The density of states at the Fermi level, averaged over about 0.1 eV, is 0.60 per eV per atom."]}, "run_times": {"this_calculation": ["VASP, optB86b-vdW single point, 10 runs (light settings): from 31 s (6 atoms, 120 k-points) to 3.0 min (12 atoms, 60 k-points, spin-polarised) on 16 vCPUs, summing to 14 min.", "The learned potential PET-OMat, finite-difference Hessian to precondition DFT's relaxation, 6 runs (6 atoms): 8 to 11 s each on 4 vCPUs, summing to 56 s.", "VASP, optB86b-vdW relaxation, 6 runs (6 atoms): from 2.1 min (64 k-points, 6 steps) to 7.9 min (168 k-points, spin-polarised, 7 steps) on 16 vCPUs, summing to 34 min.", "VASP, optB86b-vdW single point with band energies (6 atoms, 432 k-points, bands at 210 k-points): 2.1 min on 16 vCPUs (AMD EPYC).", "Together these used 13 vCPU-hours."]}}